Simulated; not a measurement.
{"formula": "KAgHfS3", "space_group": "P2_1/m", "property": "band gap under pressure", "method": {"name": "r²SCAN, from cells of slightly less and more volume with the shape and atoms relaxed, at 0 K", "program": "dft", "known_error": "In our tests of r²SCAN on nine mostly stiff crystals without moments, the gap's dE/d ln V was on average 1.0 eV from the measured one and its dE/dP 7 meV per GPa, though a soft crystal's error per GPa can be many times that."}, "notes": ["The slopes leave out spin–orbit coupling, which can change them.", "The remaining notes are on the crystal's structure and ground state.", "r²SCAN puts Cu's and Ag's filled d levels too high, so such a compound's gap is typically 0.6 to 1.1 eV too narrow, and can close."], "structure": {"cell": {"a": 8.317, "b": 3.823, "c": 9.355, "beta": 108.72}, "sites": [["K", "2e", 0.2656, 0.25, 0.2324], ["Ag", "2e", 0.4294, 0.25, 0.8927], ["Hf", "2e", 0.8179, 0.25, 0.3441], ["S", "2e", 0.3735, 0.25, 0.6168], ["S", "2e", 0.7602, 0.25, 0.0647], ["S", "2e", 0.9634, 0.25, 0.6379]], "relaxed_in": "r²SCAN", "starting_structure": "a calculated one, made by putting other elements into a structure from the Materials Project or the Crystallography Open Database and relaxing it with the learned potential PET-OMat"}, "values": {"gap_slope_with_pressure_meV_per_GPa": -66.1, "gap_slope_with_log_volume_eV": 2.11, "least_direct_gap_slope_with_log_volume_eV": 1.78, "hydrostatic_bulk_modulus_GPa": 31.8}, "ground_state": {"method": "r²SCAN", "program": "dft", "energy_above_hull_meV_per_atom": 8, "band_gap_eV": 1.24, "band_gap_with_spin_orbit_eV": 1.24, "magnetic_order": "none"}, "notes_on_the_results": {"notes": ["With 2% less and more volume (steps of 0.02 in ln V), and the shape and atoms relaxed, the pressure changes by +0.66 and −0.61 GPa, which is a bulk modulus of 31.8 GPa. Each 1% of volume changes a by 0.84%, b by 0.14% and c by 0.08%, and the angles too.", "The r²SCAN gap changes by −42 meV when squeezed and by +42 meV when stretched, so dE/d ln V is 2.11 eV and dE/dP is −66.1 meV per GPa.", "The least direct gap changes by −35 meV when squeezed and by +36 meV when stretched, so its dE/d ln V is 1.78 eV and its dE/dP is −55.9 meV per GPa."]}, "run_times": {"this_property": ["r²SCAN relaxation in a fixed cell, 9 runs (12 atoms, 144 k-points): from 17 s (3 steps) to 44 s (6 steps) on 16 vCPUs (Intel Xeon), summing to 3.7 min.", "r²SCAN single point with band energies, 3 runs (12 atoms, 36 k-points, bands at 49 k-points): 32 s each on 4 vCPUs (Intel Xeon), summing to 96 s.", "Together these used 66 vCPU-minutes."]}}